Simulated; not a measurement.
{"formula": "CrCo6Ga5", "space_group": "Cmmm", "property": "magnetic ground state among collinear orders", "method": {"name": "r²SCAN", "program": "dft", "known_error": "On metals of V to Ni other than oxides and halides in our tests, it told rightly whether a magnet has a net moment or is an antiferromagnet in 82 of 96, made strong magnets' net moments 14% too large on average, and gave moments to 13 of 22 that have no magnetic order. Its competing phases and elements may have used any of our builds. Put on one zero, their energies agreed within 0.13 meV per atom in nine of ten, but about one magnetic run in fifty ended in another state."}, "notes": ["The moments are spins alone, and a site's is that within a sphere whose radius is about 0.4 of its atom's shortest bond.", "A label such as Co1 counts that element's sites, in the structure's order.", "r²SCAN puts the magnetic metals Cr, Fe and Co too low in energy beside many of their compounds, so one that has been made can seem unstable, most of all where that element is among its competing phases.", "Plain r²SCAN's moments in the antiferromagnetic metals that we tested were about right where the measured ones are large, but 1 to 2 μB too high where those are about 2 μB or less. Plain r²SCAN also gives moments, small or large, to many metals that have no magnetic order."], "caution": "Some of these results are doubtful; see the notes after them.", "values": {"magnetic_order": "antiferromagnetic", "kind_of_order_is_decided_in_this_method": true, "net_moment_μB_per_formula_unit": 0.0, "site_moments_μB": {"Cr": [2.28, -2.28], "Co1": [0.82, -0.82], "Co2": [0.73, -0.73], "Ga2": [0.04, -0.04]}, "list_of_orders": [{"order": "the ground state's order (spins opposed in none of the Co1–Cr pairs at 2.48 Å, all of the Co1–Co1 pairs at 2.79 Å and 1/4 of the Co2–Co2 pairs at 2.83 Å)", "energy_meV_per_magnetic_atom": -6.2}, {"order": "parallel spins", "energy_meV_per_magnetic_atom": 0}, {"order": "spins opposed in half of the Co1–Cr pairs at 2.48 Å, all of the Co1–Co1 pairs at 2.79 Å and half of the Co2–Co2 pairs at 2.83 Å", "energy_meV_per_magnetic_atom": 0.6}, {"order": "spins opposed in all of the Co1–Cr pairs at 2.48 Å, all of the Co1–Co1 pairs at 2.79 Å and 1/4 of the Co2–Co2 pairs at 2.83 Å", "energy_meV_per_magnetic_atom": 39}]}, "structure": {"cell": {"a": 4.083, "b": 12.258, "c": 5.586}, "sites": [["Cr", "2a", 0, 0, 0], ["Co", "4l", 0, 0.5, 0.2543], ["Co", "8n", 0, 0.168, 0.2502], ["Ga", "2d", 0, 0, 0.5], ["Ga", "4i", 0, 0.3384, 0], ["Ga", "4j", 0, 0.3336, 0.5]], "relaxed_in": "r²SCAN", "starting_structure": "a calculated one from the Alexandria database"}, "ground_state": {"method": "r²SCAN", "program": "dft", "energy_above_hull_meV_per_atom": 20}, "notes_on_the_results": {"notes": ["By their coarse meshes of k-points, the list's energies can be several meV off.", "Spins are parallel out to 2.49 Å, and opposed in all of the Co1–Co1 pairs at 2.75 Å and in half of the Co2–Co2 pairs at 2.79 Å. The spins form (001) layers 1.4 to 2.8 Å apart, three up and three down.", "This is the lowest state found from 38 collinear starts. The list's distances and energies, per Cr or Co atom, are from rougher runs with fewer k-points, on the structure relaxed from parallel spins. With the two compared states relaxed and with the full k-points, this state lies 9.5 meV per Cr or Co atom below parallel spins. The list leaves out further states, from +2.5 up."]}}